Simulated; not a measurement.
{"formula": "Ca2Cu2Al", "space_group": "Immm", "property": "optical response and colour of a metal", "method": {"name": "r²SCAN", "program": "dft", "known_error": "In our tests on 21 metals, its reflectance near 633 nm missed the measured one by 4 percentage points in the median, but by 19 to 28 in copper, TiN and AuAl₂, and in an earlier test by 38 in VN."}, "notes": ["The spectrum is that of independent particles, without local fields or spin–orbit coupling. The free electrons' damping isn't calculated, but taken as 0.1 eV. The transitions between bands are smeared by 0.1 eV, and their lifetimes, which would smooth peaks and dips, are left out.", "A reflectance is a flat surface's at normal incidence, and the colour is that of its mirror reflection in daylight. They and ε are means over polarisations. The film is free-standing and has that mean ε, and the sunlight is AM1.5G. The sphere is far smaller than the wavelength, and a value for a range is a mean over photon energy.", "r²SCAN puts the filled d bands of Cu too high, so any transitions from them begin too low, in a true metal by some tenths of an eV.", "The lowest plasmon is taken as the first energy at which ε₁ rises through zero with an ε₂ under 2, or under 5 if that zero is sharp. The strongest peak of energy loss can lie far higher. Over 8 eV ε₁ often grazes zero, so the plasmon can be many eV wide, and another zero could have counted. Its energy hasn't been tested against measurement."], "structure": {"cell": {"a": 4.243, "b": 5.474, "c": 9.063}, "sites": [["Ca", "4i", 0, 0, 0.304], ["Cu", "4g", 0, 0.2545, 0], ["Al", "2b", 0, 0.5, 0.5]], "relaxed_in": "r²SCAN", "starting_structure": "a calculated one from the Open Quantum Materials Database"}, "values": {"unscreened_plasma_energy_of_free_electrons_eV": 4.41, "least_unscreened_plasma_energy_over_polarisations_eV": 2.86, "polarisation_of_plasmon_and_onset": "along a", "lowest_plasmon_eV": 11.7, "interband_onset_eV": null, "reflectance_percent": {"450 nm": 65, "550 nm": 71, "633 nm": 73, "650 nm": 73}, "permittivity_at_633_nm": {"ε1": -12, "ε2": 10}, "interband_ε2": {"0.5 eV": 76, "0.75 eV": 72, "1 eV": 36, "1.25 eV": 32, "1.5 eV": 16, "2 eV": 9.8, "3 eV": 4.0, "5 eV": 4.6}, "plasmonic_quality_−ε1/ε2_at_633_nm": 1.1, "colour_CIELAB": {"L*": 88, "a*": 0, "b*": 6, "C*": 6}, "sunlight_absorbed_by_an_opaque_piece_percent": 28, "daylight_through_a_10_nm_film_percent": 41, "width_of_hyperbolic_range_eV": 0.0, "absorption_of_a_small_sphere_in_water_um2_per_um3": {"400 to 700 nm": 35, "700 to 1350 nm": 4.5}, "mean_interband_ε2_from_800_to_2500_nm": 47}, "ground_state": {"method": "r²SCAN", "program": "dft", "energy_above_hull_meV_per_atom": 0, "magnetic_order": "none"}, "notes_on_the_results": {"notes": ["The free electrons' plasma energy is 4.41 eV (5.7 along a, 4.2 along b and 2.9 along c). The plasmon is given for light polarised along a, where the crystal conducts best. That polarisation's ε₁ first rises through zero at 3.46 eV, but with an ε₂ of 3.0 that is too damped to count as a plasmon. With such a loss a zero counts only if its width is under a fifth of its energy, and this one's width is 0.91 eV. The lowest zero that is sharp, or has little loss, is the plasmon at 11.70 eV.", "Up to 8 eV, the mean ε₂ of the transitions between bands has local peaks of 92 at 0.6 eV and 5.2 at 4.4 eV. For light polarised along a, the ε₂ of the transitions between bands is already over 1 at 0.3 eV, the lowest energy that is looked at, so no onset is given. A clear window, in which it stays under 1 just above the plasmon, is looked for only where the plasmon lies under 5 eV.", "At 633 nm, by axis, ε is −16 + 4.5i along a, −17 + 11i along b and −2.4 + 16i along c. Depending on the polarisation, it reflects 88% along a, 79% along b and 53% along c, a contrast of 34 points by the unrounded values.", "Between 0.5 and 5 eV, a small sphere of it in water absorbs with its most prominent peak at 2.99 eV, where its cross-section for each volume is 94 μm² per μm³ and ε is −3.5 + 1.8i for the polarisation that absorbs most. The sphere's plasmon needs ε₁ near −3.5 and a small ε₂.", "From 3.35 eV to 4.43 eV, ε₁ is negative for one polarisation and positive for another, and that is the widest of several such stretches. But to count as hyperbolic it has to be larger in size than ε₂ in both, and no such range is 0.05 eV wide. Within that stretch it comes nearest at 4.00 eV, where ε is −0.92 + 4.5i along a, −2.1 + 2.4i along b and 2.8 + 5.5i along c."]}, "run_times": {"this_property": ["r²SCAN single point with independent-particle optics (5 atoms, 600 k-points, 41 empty bands, k·p interpolation between the k-points): 9.0 min on 4 vCPUs (AMD EPYC)."]}}